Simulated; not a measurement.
{"formula": "Fe6Ni5Ir", "space_group": "Cmmm", "property": "Mössbauer parameters", "of": {"nucleus": "193Ir"}, "method": {"name": "r²SCAN", "program": "dft", "known_error": "These runs use the DFT code's usual PAW data, as the ground state did."}, "notes": ["The hyperfine field rests on the calculated magnetic order, leaves out its orbital and dipolar parts, which can be as large, and isn't given as a value. It has hardly been tested at this nucleus, and may be several times off.", "Spin–orbit coupling is left out, which can move the gradients at and beside Ir. In our tests it moved some heavy elements' by next to nothing, and Bi's in Bi₂Se₃ by over half.", "The gradients are those of the magnetic state, whose order, uneven filling of the orbitals or slight distortion can give a site a gradient or an asymmetry that the structure's symmetry forbids.", "The remaining notes are on the crystal's structure and ground state.", "r²SCAN puts the magnetic metals Cr, Fe and Co too low in energy beside many of their compounds, so one that has been made can seem unstable, most of all where that element is among its competing phases.", "r²SCAN can give a metal moments that are too large, or that the real one lacks, and can choose the wrong order."], "caution": "Some of these results are doubtful; see the notes after them.", "values": {"sites": {"Ir": {"isomer_shift_mm_per_s": 0.83, "quadrupole_splitting_mm_per_s": 0.19, "contact_hyperfine_field_T": null}}}, "structure": {"cell": {"a": 3.631, "b": 10.815, "c": 7.08}, "sites": [["Fe", "4k", 0, 0, 0.242], ["Fe", "8n", 0, 0.3307, 0.2461], ["Ni", "2b", 0.5, 0, 0], ["Ni", "4i", 0, 0.1669, 0], ["Ni", "4j", 0, 0.1707, 0.5], ["Ir", "2c", 0.5, 0, 0.5]], "relaxed_in": "r²SCAN", "starting_structure": "a calculated one from the Alexandria database"}, "ground_state": {"method": "r²SCAN", "program": "dft", "energy_above_hull_meV_per_atom": 38, "magnetic_order": "ferromagnetic"}, "notes_on_the_results": {"notes": ["The parameters are for atoms at rest. Velocities are for the γ ray of 73 keV. The splitting has the sign of eQVzz, for the ground level's tabulated quadrupole moment Q of +751 mb (Stone, IAEA, INDC(NDS)-0833, 2021).", "At Ir, a coarser mesh of k-points changes the quadrupole splitting by 0.05 mm/s.", "So its gradient, in 10²¹ V/m², isn't given as a value: Vzz = +1.20 along a and η = 0.42.", "At Ir the calculation gives a contact hyperfine field of −167.6 T, counted as positive along the crystal's net spin moment.", "By Löwdin's projections in the DFT code, Ir's d orbitals hold 8.22 electrons, and dxy + dx²−y² − (dxz + dyz)/2 − dz² is −0.03, with z along the axis of Vzz. These counts move charge from anions to cations, so they compare only between sites with like neighbours, and to about 0.03 electron. A positive imbalance makes Vzz more positive, but uneven p orbitals, which aren't counted, often outweigh it.", "The isomer shift is against Ir metal, from the density at the nucleus by a straight line that is fitted to the measured shifts of 7 sites. So few sites make the known error itself unsure, and five of them are complex ions, which we calculated in salts of our own choice."]}, "run_times": {"this_property": ["r²SCAN single point with electric field gradients (12 atoms, 1,296 k-points, spin-polarised): 2.7 min on 16 vCPUs (Intel Xeon).", "r²SCAN single point with electric field gradients on a coarser k-mesh as a check (12 atoms, 750 k-points, spin-polarised): 99 s on 16 vCPUs (Intel Xeon).", "r²SCAN single point (12 atoms, 750 k-points, spin-polarised): 60 s on 16 vCPUs (AMD EPYC).", "Together these used 85 vCPU-minutes."]}}